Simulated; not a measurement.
{"conductor": "RuAl (CsCl type)", "boundary": "Σ5 (210)[001] symmetric tilt boundary", "disorientation_deg": 36.9, "guest": "Ti in place of Al", "series": ["The resistance that guests add to the Σ5 (210)[001] symmetric tilt boundary of RuAl (CsCl type)", "The resistance that Ti adds to conductors' grain boundaries"], "method": "Landauer transmission at zero bias between two semi-infinite perfect crystals, from plane-wave PAW DFT in our DFT code, in r²SCAN, PBEsol and LAK (the meta-GGA of Lebeda, Aschebrock and Kümmel), all on one structure. The junction's potential comes from a slab of 158 atoms, with about 15 Å or more of each crystal, k-points that span 38 Å or more, a Gaussian smearing of 0.1 eV and no search for lower electronic states. Each crystal's potential comes from a bulk run of its own. The plane waves fade out smoothly around 450 eV in r²SCAN, 360 eV in PBEsol and 570 eV in LAK. The conductance per area, G, is averaged over the electrons' energies at 300 K, with the atoms at rest, and is summed over 469 inequivalent k-points in r²SCAN, which the program refined. With G₁ and G₂ the perfect crystals' ballistic conductances, the specific resistance is 1/G − (1/G₁ + 1/G₂)/2, a formula that takes the arriving electrons' directions to be randomised. 1 fΩ m² is 10⁻¹⁵ Ω m². Those sizes and methods are of the cell with 2.51 guests per nm². The clean boundary has the same cutoffs, in its own repeat.", "structure_found_by": "The clean boundary is flat, ordered and at 0 K. 1,671 trials on interatomic potentials, ranked by the learned potential PET-MAD, proposed its forms, at the crystal's own composition. r²SCAN relaxed the best in a periodic bicrystal, whose boundaries are about 12 Å apart, and this is the lowest that ended soundly, or the simplest that ties with it. It was then set between two perfect crystals at r²SCAN's lattice, which were held at the offset of that bicrystal's grains, and r²SCAN relaxed the 24 Å between them again, in a slab with about 7 Å or more of each. At 0.84 guests per nm², a learned potential proposed the guest's sites, r²SCAN relaxed 8 of them, and the lowest sound one was taken. Each denser cell starts from that site in a smaller repeat, with no new search, so it needn't be the lowest form at its coverage, and whether it would form wasn't calculated. Every cell was relaxed as a bicrystal with guests at one of its two boundaries, whose grains could part and slide, and then between perfect crystals as the clean one was. The guests are an ordered array, and not a random one. The dilute guest had no moment over 0.1 μB, so no cell has spin.", "tests": "On 15 ordered grain boundaries in 11 conductors, 25 Å of each crystal in the slab changed the resistance by at most 0.5%. Relaxing a region about 10 Å thicker around each of those boundaries changed its resistance by at most 2%. As a second code, SIESTA with TBtrans repeated 200 of our smaller ordered boundaries in PBEsol, on the same structures and by the same formula. Of those, 95 had a guest, and 183 were drawn at random. It gave no result on 2 more. Our DFT code's whole resistance differed from SIESTA's by a median 1.3%, and by at most 20%. In seven null tests, in which the guest was the host's own atom in a shaken supercell, the resistance came within 1.5% of the clean boundary's, and our margin for a real change is twice that. Without the refined run, what the guests add in the main method moved by a median 0.2% of the clean boundary's resistance, and by at most 3%, in 51 cells of 19 cases. A null test at copper's coherent twin was then 3.6% off, so without that run the margin is 7% at a boundary that reflects under a tenth.", "lab_check": "We found no usable measurement of what a known amount of an impurity adds to a boundary's resistance. On elemental metals' clean boundaries this method missed its lab check, as in earlier studies, since real polycrystals resisted up to several times as much.", "the_dilute_site": {"about": "In r²SCAN, PBEsol and RPBE, on r²SCAN's structures, scaled to each method's lattice, at a fixed length and at 0 K. A negative energy favours the boundary over the guest's lowest such site in the bulk. In 20 tests, twice the area moved such an energy by about 0.04 eV on average (3 to 6% of the mean size), and by 0.2 eV at most. The lab check above isn't of these energies.", "sort": "in place of Al", "distance_from_the_boundary's_plane_A": 2.01, "segregation_energy_eV": {"r²SCAN": 0.0, "PBEsol": -0.01, "RPBE": -0.01}}, "by_coverage": [{"guests_per_nm2": 0.84, "guests'_spacing_along_their_rows_and_between_those_A": [8.9, 13.3], "doubts": ["Some of these results are doubtful; see the notes after them."], "results": {"r²SCAN": {"specific_resistance_fOhm_m2": 1.85, "conductance_per_fOhm_m2": 0.3852, "perfect_crystal's_ballistic_conductance_per_fOhm_m2": 1.34, "percent_of_channels_reflected": 71.2, "program's_estimate_of_the_k_sum's_error_in_the_conductance_percent": 0.8}, "PBEsol": {"specific_resistance_fOhm_m2": 1.73, "conductance_per_fOhm_m2": 0.4029, "perfect_crystal's_ballistic_conductance_per_fOhm_m2": 1.34, "percent_of_channels_reflected": 69.9, "program's_estimate_of_the_k_sum's_error_in_the_conductance_percent": 0.8}, "LAK": {"specific_resistance_fOhm_m2": 2.0, "conductance_per_fOhm_m2": 0.3637, "perfect_crystal's_ballistic_conductance_per_fOhm_m2": 1.33, "percent_of_channels_reflected": 72.6, "program's_estimate_of_the_k_sum's_error_in_the_conductance_percent": 0.8}}, "clean_boundary's_specific_resistance_fOhm_m2": {"r²SCAN": 1.81, "PBEsol": 1.7, "LAK": 1.95}, "added_resistance_fOhm_m2": {"r²SCAN": 0.04, "PBEsol": 0.04, "LAK": 0.05}, "added_as_percent_of_the_clean": {"r²SCAN": 2, "PBEsol": 2, "LAK": 3}, "agreement": "The change is within our margin of 3% in every method.", "in_r²SCAN": {"guest's_neighbours_within_1.25_times_its_shortest_bonds_A": {"Ru": [2.57, 2.57, 2.63, 2.63, 2.67, 2.67, 2.85, 3.0, 3.0], "Al": [2.84, 2.97, 2.97, 3.06, 3.12]}, "widening_over_the_clean_boundary_A": 0.02, "grains'_slide_from_the_start_A": 0.01, "largest_change_in_a_distance_under_3.5_A_from_the_start_A": 0.01, "guest's_Bader_charge_e": "left out, as the program doubted its basins"}, "notes_on_the_results": {"doubts": ["In r²SCAN and PBEsol and LAK this cell or the clean one lacks the second, refined self-consistent run, so their difference is less sure.", "In the transmission's longer slab r²SCAN leaves a force of 0.16 eV/Å on a relaxed atom."]}}, {"guests_per_nm2": 2.51, "guests'_spacing_along_their_rows_and_between_those_A": [3.0, 13.4], "doubts": ["Some of these results are doubtful; see the notes after them."], "results": {"r²SCAN": {"specific_resistance_fOhm_m2": 1.92, "conductance_per_fOhm_m2": 0.3753, "perfect_crystal's_ballistic_conductance_per_fOhm_m2": 1.34, "percent_of_channels_reflected": 71.9, "program's_estimate_of_the_k_sum's_error_in_the_conductance_percent": 0.9}, "PBEsol": {"specific_resistance_fOhm_m2": 1.78, "conductance_per_fOhm_m2": 0.3956, "perfect_crystal's_ballistic_conductance_per_fOhm_m2": 1.34, "percent_of_channels_reflected": 70.5, "program's_estimate_of_the_k_sum's_error_in_the_conductance_percent": 0.8}, "LAK": {"specific_resistance_fOhm_m2": 2.1, "conductance_per_fOhm_m2": 0.3508, "perfect_crystal's_ballistic_conductance_per_fOhm_m2": 1.33, "percent_of_channels_reflected": 73.6, "program's_estimate_of_the_k_sum's_error_in_the_conductance_percent": 0.8}}, "clean_boundary's_specific_resistance_fOhm_m2": {"r²SCAN": 1.81, "PBEsol": 1.7, "LAK": 1.95}, "added_resistance_fOhm_m2": {"r²SCAN": 0.11, "PBEsol": 0.08, "LAK": 0.15}, "added_as_percent_of_the_clean": {"r²SCAN": 6, "PBEsol": 5, "LAK": 8}, "agreement": "All 3 methods with a value have it raise the resistance, by 5% to 8%.", "in_r²SCAN": {"guest's_neighbours_within_1.25_times_its_shortest_bonds_A": {"Ru": [2.58, 2.58, 2.65, 2.65, 2.67, 2.67, 2.81, 2.99, 2.99], "Al": [2.85, 3.09, 3.14], "Ti": [2.98, 2.98]}, "widening_over_the_clean_boundary_A": 0.04, "grains'_slide_from_the_start_A": 0.04, "largest_change_in_a_distance_under_3.5_A_from_the_start_A": 0.07, "guest's_Bader_charge_e": "left out, as the program doubted its basins"}, "notes_on_the_results": {"doubts": ["In r²SCAN and PBEsol and LAK this cell or the clean one lacks the second, refined self-consistent run, so their difference is less sure.", "In the transmission's longer slab r²SCAN leaves a force of 0.16 eV/Å on a relaxed atom."]}}], "the_boundary": {"about": "In r²SCAN, for the clean boundary in the periodic bicrystal. A bond joins unlike atoms within 3.23 Å. An atom is disturbed if its neighbours lie, as a root mean square, over a tenth of the shortest bond from their places in either grain.", "lattice_constants_A": [2.983, 2.983, 2.983], "energy_J_m2": 1.198, "excess_volume_A3_per_A2": 0.22, "repeat's_area_A2": 39.8, "the_boundary's_plane_is": "no mirror or glide plane", "disturbed_atoms_per_nm2": 40.2, "net_bonds_missing_per_nm2": 15.1, "shortest_distances_A": {"bicrystal": {"Al–Al": 2.62, "Al–Ru": 2.42, "Ru–Ru": 2.56}, "bulk": {"Al–Al": 2.98, "Al–Ru": 2.58, "Ru–Ru": 2.98}}}, "structure_at_2.51_guests_per_nm2": {"guest's_place_among_the_atoms_between_counted_from_0": 29, "repeat_in_the_plane_A": [[2.983, 0.0, 0.0], [0.0, 13.3405, 0.0]], "lower_crystal": {"fills_the_heights_below_A": -0.253, "vectors_A": [[2.983, 0.0, 0.0], [0.0, 6.6703, 0.0], [0.0, -2.6681, 1.3341]], "atoms_A": [["Ru", 0.001, 6.48, 6.084], ["Al", 1.492, 5.813, 8.085]]}, "atoms_between_A": [["Al", 1.492, 8.482, 0.077], ["Al", 1.492, 1.807, 0.08], ["Ru", 0.001, 3.808, 0.739], ["Ru", 0.001, 10.481, 0.746], ["Al", 1.492, 5.813, 1.412], ["Al", 1.492, 12.479, 1.421], ["Ru", 0.001, 1.14, 2.083], ["Ru", 0.001, 7.816, 2.075], ["Al", 1.492, 3.15, 2.738], ["Al", 1.492, 9.82, 2.748], ["Ru", 0.001, 11.818, 3.432], ["Ru", 0.001, 5.153, 3.41], ["Al", 1.492, 0.477, 4.101], ["Al", 1.492, 7.166, 4.07], ["Ru", 0.001, 9.172, 4.754], ["Ru", 0.001, 2.493, 4.732], ["Al", 1.492, 11.15, 5.46], ["Al", 1.492, 4.488, 5.42], ["Ru", 0.001, 6.518, 6.067], ["Ru", 0.001, 13.143, 6.105], ["Al", 1.492, 1.818, 6.718], ["Al", 1.492, 8.508, 6.733], ["Ru", 0.001, 3.795, 7.427], ["Ru", 0.001, 10.437, 7.508], ["Al", 1.492, 5.781, 7.977], ["Al", 1.492, 12.465, 8.083], ["Ru", 0.001, 1.165, 8.735], ["Ru", 0.001, 7.755, 8.802], ["Al", 1.492, 3.094, 9.462], ["Ti", 1.492, 9.707, 9.577], ["Ru", 0.001, 5.182, 9.974], ["Ru", 0.001, 11.853, 10.105], ["Al", 1.492, 0.573, 10.603], ["Ru", 1.492, 7.177, 10.795], ["Ru", 0.001, 2.461, 11.781], ["Al", 1.492, 4.538, 11.82], ["Al", 1.492, 11.306, 11.931], ["Ru", 0.0, 9.336, 12.147], ["Al", 1.492, 7.514, 13.21], ["Al", 1.492, 0.833, 13.192], ["Ru", 0.0, 5.43, 13.571], ["Ru", 0.0, 12.135, 13.67], ["Al", 1.492, 3.453, 14.316], ["Al", 1.492, 10.085, 14.319], ["Ru", 0.0, 1.509, 15.012], ["Ru", 0.0, 8.136, 15.065], ["Al", 1.492, 6.116, 15.658], ["Al", 1.492, 12.824, 15.69], ["Ru", 0.0, 10.819, 16.318], ["Ru", 0.0, 4.159, 16.31], ["Al", 1.492, 8.842, 17.044], ["Al", 1.492, 2.176, 17.02], ["Ru", 0.0, 6.822, 17.673], ["Ru", 0.0, 0.169, 17.671], ["Al", 1.492, 4.82, 18.321], ["Al", 1.492, 11.5, 18.319], ["Ru", 0.0, 9.506, 19.022], ["Ru", 0.0, 2.833, 19.012], ["Al", 1.492, 7.49, 19.672], ["Al", 1.492, 0.82, 19.671], ["Ru", 0.0, 12.158, 20.335], ["Ru", 0.0, 5.487, 20.339], ["Al", 1.492, 10.161, 21.024], ["Al", 1.492, 3.488, 21.019], ["Ru", 0.0, 1.481, 21.674], ["Ru", 0.0, 8.151, 21.674], ["Al", 1.492, 12.817, 22.337], ["Al", 1.492, 6.147, 22.34], ["Ru", 0.0, 4.146, 23.023], ["Ru", 0.0, 10.817, 23.025]], "upper_crystal": {"fills_the_heights_above_A": 23.342, "vectors_A": [[-2.983, 0.0, 0.0], [0.0, -6.6703, 0.0], [0.0, 2.6681, 1.3341]], "atoms_A": [["Ru", 2.983, 1.484, 15.004], ["Al", 1.492, 2.151, 17.005]]}}, "notes_on_the_results": {"doubts": ["In r²SCAN the guest hardly binds to this boundary, if at all, so it wouldn't gather there. Its site lies 2.0 Å from the plane."]}, "run_times": ["r²SCAN relaxation between two leads, in our DFT code (110 atoms): 31 s on one H200.", "r²SCAN relaxation of a bicrystal and its third vector, in our DFT code (204 atoms): 19 s on one H100.", "r²SCAN relaxation of a bicrystal and its third vector, in our DFT code (204 atoms): 55 s on 32 vCPUs (AMD EPYC).", "r²SCAN relaxation between two leads, in our DFT code, 2 runs (110 to 330 atoms): 145 to 1,118 s each on 32 vCPUs (AMD EPYC, Intel Xeon).", "r²SCAN transmission in our DFT code (474 atoms): 524 s on one H100.", "PBEsol transmission in our DFT code (474 atoms): 379 s on one H100.", "LAK transmission in our DFT code (474 atoms): 1,318 s on one H100.", "r²SCAN transmission in our DFT code, 2 runs (158 atoms): 1,144 to 1,518 s each on 32 vCPUs (AMD EPYC, Intel Xeon).", "PBEsol transmission in our DFT code, 2 runs (158 atoms): 1,074 to 1,629 s each on 32 vCPUs (AMD EPYC, AMD EPYC 9755).", "LAK transmission in our DFT code, 2 runs (158 atoms): 971 to 2,387 s each on 32 vCPUs (AMD EPYC).", "r²SCAN relaxation of a bicrystal and its third vector, in our DFT code, 2 runs (68 atoms): 99 to 115 s each on 16 vCPUs (Intel Xeon, Intel Xeon Platinum 8488C)."]}